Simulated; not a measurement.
{"step": "RhCl(CO)* → Rh(CO)* + Cl*", "face": "MnP-type RhSi(011)", "about": "Part of a network of reactions for the thermal atomic layer deposition of RhSi on itself. The slab was cut from the crystal at rev-vdW-DF2's lattice (a = 5.570, b = 3.107, c = 6.393 Å), and is 7.0 Å thick, with its lowest 50% of atoms held and Si outermost. In rev-vdW-DF2 it had the lowest surface energy of 38 endings of 9 low-index faces that aren't polar, each in its smallest cell, at chemical potentials midway between those of the film's equilibria with its two neighbouring solids. In rev-vdW-DF2's tests of this slab with Cl, CO and an adatom, a finer k-mesh than the energies' moved an energy of adsorption by up to 0.02 eV (1.2%), and more held layers by 0.05 eV (3.8%), where the percentages are of those energies' mean size. The film is taken to be this form of the crystal, though it may grow in another, or be amorphous.", "method": "Plane-wave PAW DFT in our DFT code. rev-vdW-DF2 made the structures and vibrations, from starts that learned potentials proposed, and r²SCAN+rVV10, optB88-vdW and RPBE are single points on those structures. optB88-vdW is close kin to rev-vdW-DF2, so their agreement shows little, and RPBE has no dispersion, so it binds large fragments too weakly. A star marks what is adsorbed. Each fragment is alone in its cell on a clean face, where a film that grows is crowded and rough. Energies are electronic, with no zero-point energy unless they say so. The slab is Rh48Si48, with its lowest 48 atoms held, in a cell of 1.58 nm² by 25 Å, with a dipole correction. Its k-mesh is 2×2 shifted for structures and 2×2 shifted for energies, which are extrapolated from a Gaussian smearing of 0.2 eV. Each energy had a search for lower electronic states. rev-vdW-DF2's also tested for a magnet, and the other methods have spin only where it found one. Wavenumbers are with the slab held still, so by the reduced mass the stretch of a bond to one of its atoms is too low, by up to about half where that atom is much the lighter. Reactants and products are each at their lowest found, and apart, from runs that aren't among those timed here. Atoms count as bonded within 1.22 times the sum of their covalent radii plus 0.1 Å, and hollows of different stacking aren't told apart.", "search": "The learned potential PET-MAD began 18 scans and 40 guesses with the bonds half made, and refined the lowest, which it also tried at 24 other places. Another learned potential climbed from 32 copies of the lowest tops. DFT tried 4 of the lowest paths, and a lower one may exist. Moves between sites and conformers are taken to be faster than the step. One calculator jumped between all these structures, which is the likely cause of any warning on its trajectory's energy.", "known_errors": ["Against 15 barriers of small molecules on Ru, Rh, Ir and NiAl, derived from measurements (three are those of functionals that match molecular beams, one of them RPBE), the mean absolute error was 0.41 eV (46% of the mean size) in rev-vdW-DF2, 0.50 (55%) in r²SCAN+rVV10, 0.35 (39%) in optB88-vdW and 0.16 (18%) in RPBE. On average rev-vdW-DF2 put the 7 from the gas 0.56 eV (77%) too low, the 5 splittings on the surface 0.29 eV (31%) too low and the 3 recombinations 0.28 eV (22%) too high. In rev-vdW-DF2, 29 differences between them of over 0.2 eV (0.87 on average) were 58% off, and 86% had the right sign. So rev-vdW-DF2 missed our pass mark (0.2 eV and 25%, with differences under 50% off and 85% right in sign). RPBE met it. Trends between faces are barely tested. No measured case had a halogen, a precursor or a large ligand, or was on Mo or a silicide.", "In all 26 whole reactions that were checked against tabulated enthalpies (of metal halides, carbonyls and RuO₄), all four methods put the way from the gaseous precursor to the film too far uphill, by a mean 1.6 to 1.9 eV a molecule (47% to 57% of the mean size). Their spread doesn't show this error, and how it's shared among the steps is unknown.", "A random 162 steps were searched again on PET-MAD alone, about three times as hard and from another seed. In rev-vdW-DF2 its top was over 0.1 eV lower (about 14% of a typical barrier) in 24, and that much higher in 11. Only 10 of the lower ones were converged saddles that lead to the products, and those were at most 0.5 eV lower.", "As a test of the program alone, VASP made r²SCAN+rVV10 single points on the same structures for 1099 steps of smaller fragments without spin. Its barriers differed from our DFT code's by a mean 0.004 eV (0.6% of their mean size), and by at most 0.03."], "outcome": "The top is a saddle that was converged on DFT's forces, with a negative curvature along its mode. DFT relaxations from its two sides gave the structures before and after it. Those could stop at 0.05 eV/Å, so either may be a shelf and no true minimum.", "top_above_the_reactants_eV": {"rev-vdW-DF2": 0.35, "r²SCAN+rVV10": 0.43, "optB88-vdW": 0.31, "RPBE": 0.28, "range": "0.15 eV, 44% of their mean size (0.12 eV without RPBE)"}, "reaction_energy_eV": {"rev-vdW-DF2": -0.19, "r²SCAN+rVV10": -0.21, "optB88-vdW": -0.22, "RPBE": -0.39, "range": "0.20 eV, 79% of their mean size (0.03 eV without RPBE)", "signs": "agree"}, "rates": {"about": "By transition-state theory, at kT/h over the highest in free energy of the top and the two sides, with no tunnelling, diffusion or count of equivalent paths. Where two fragments meet, a constant is per site, and is to be multiplied by both coverages. The adsorbate's atoms vibrate harmonically on a rigid slab, with imaginary modes and those under 50 cm⁻¹ raised to that, which understates the entropy of what is loosely bound.", "°C": [200, 300, 400], "forward": {"rev-vdW-DF2_zero_point_change_to_the_top_eV": -0.02, "rev-vdW-DF2_prefactor_over_the_top_at_300_°C_per_s": "5.1e+12", "log10_rate_constant_per_s": {"rev-vdW-DF2": [9.1, 9.7, 10.2], "r²SCAN+rVV10": [8.2, 9.0, 9.6], "optB88-vdW": [9.6, 10.1, 10.5], "RPBE": [9.8, 10.4, 10.7], "range": [1.6, 1.4, 1.1], "range_without_RPBE": [1.4, 1.1, 0.9]}}, "backward": {"rev-vdW-DF2_zero_point_change_to_the_top_eV": -0.01, "rev-vdW-DF2_prefactor_over_the_top_at_300_°C_per_s": "3.6e+12", "log10_rate_constant_per_s": {"rev-vdW-DF2": [6.9, 7.9, 8.6], "r²SCAN+rVV10": [5.9, 7.1, 7.9], "optB88-vdW": [7.0, 8.0, 8.7], "RPBE": [5.5, 6.7, 7.6], "range": [1.5, 1.3, 1.1], "range_without_RPBE": [1.1, 0.9, 0.8]}}}, "in_rev-vdW-DF2": {"apart": {"RhCl(CO)*": "Rh to 4 Rh and 2 Si; Cl to 1 Rh", "Rh(CO)*": "Rh to 4 Rh and 2 Si", "Cl*": "Cl to 1 Si"}, "along_the_path": {"before": {"eV_against_the_top_on_the_structures_mesh": -0.35, "parting_Rh1–Cl4_Å": 2.38, "bonded": "Rh to 4 Rh and 2 Si; Cl to 1 Rh"}, "top": {"eV_against_the_top_on_the_structures_mesh": 0.0, "parting_Rh1–Cl4_Å": 2.62, "bonded": "Rh to 4 Rh and 2 Si; Cl to 1 Si"}, "after": {"eV_against_the_top_on_the_structures_mesh": -0.57, "parting_Rh1–Cl4_Å": 4.56, "bonded": "Rh to 4 Rh and 2 Si; Cl to 1 Si"}}, "at_the_top": {"bonds_to_the_slab_Å": {"Rh1–Si(s)": [2.31, 2.49], "Rh1–Rh(s)": [2.71, 2.83, 2.89, 3.03], "Cl4–Si(s)": [2.58]}, "own_bonds_Å": {"Rh1–C2": 1.87, "C2–O3": 1.16, "Rh1–Cl4": 2.62}, "bader_charge_e": -0.81, "bader_charges_e": {"Rh1": -0.11, "C2": 0.95, "O3": -1.11, "Cl4": -0.53}, "work_function_eV": {"clean": 4.84, "with_it": 5.18}, "d_band_centre_of_the_bonded_atoms_when_clean_eV": -2.07, "largest_move_of_a_slab_atom_Å": 0.24, "wavenumbers_cm-1": "81i 51 53 79 122 135 153 176 377 422 464 1985", "structure_Å": "Rh1 0.00 0.00 1.00; C2 0.56 1.22 2.30; O3 0.97 1.96 3.08; Cl4 -2.09 -1.27 1.95; Si(s) 0.12 0.16 -1.49; Rh(s) -2.18 -0.12 -0.90; Rh(s) 2.14 1.26 -0.74; Rh(s) -0.49 2.37 -0.48; Rh(s) -0.18 -2.17 -0.63; Si(s) 1.92 -1.03 0.23; Si(s) -3.98 -1.34 0.18"}}, "run_times": ["a search for a fragment's poses with the learned potential PET-MAD (100 atoms): 955 s on 16 vCPUs (AMD EPYC).", "a search for a step's saddles with the learned potential PET-MAD (100 atoms): 488 s on 16 vCPUs (AMD EPYC).", "rev-vdW-DF2 search for a saddle and its ends in our DFT code, with the learned potential PET-MAD choosing the steps, 2 runs (100 atoms): 1,041 to 1,648 s each on 16 vCPUs (Intel Xeon).", "rev-vdW-DF2 relaxation of a slab in our DFT code (96 atoms): 34 s on 16 vCPUs (AMD EPYC).", "rev-vdW-DF2 single point on a slab in our DFT code, with a search for lower electronic states, 3 runs (96 to 100 atoms): 30 to 319 s each on 16 vCPUs (AMD EPYC).", "r²SCAN+rVV10 single point on a slab in our DFT code, with a search for lower electronic states, 2 runs (96 to 100 atoms): 138 to 303 s each on 16 vCPUs (AMD EPYC, Intel Xeon).", "optB88-vdW single point on a slab in our DFT code, with a search for lower electronic states, 2 runs (96 to 100 atoms): 26 to 50 s each on 16 vCPUs (AMD EPYC).", "RPBE single point on a slab in our DFT code, with a search for lower electronic states, 2 runs (96 to 100 atoms): 19 to 23 s each on 16 vCPUs (AMD EPYC).", "searches for saddles and their ends with a learned potential, and not DFT (100 atoms): 17 s on one shared H100.", "rev-vdW-DF2 force constants of an adsorbate by finite differences in our DFT code (100 atoms): 534 s on 16 vCPUs (AMD EPYC)."]}